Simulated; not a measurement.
{"formula": "Rb2AuHCl6", "space_group": "I4/mmm", "property": "Bader charges", "method": {"name": "r²SCAN+rVV10, with Bader's analysis of the density", "program": "our DFT code", "known_error": "In our tests on over 100 crystals, our DFT code's and VASP's mean charges of an element differed by 0.01 e in the median, and by about 0.3 e at most, in perchlorates, where our DFT code's match a calculation with all the electrons."}, "notes": ["Sites are numbered by element in the order of the structure's list, and are given only where an element's atoms differ by 0.05 e or more.", "A Bader charge is not an oxidation state: in a salt it's usually smaller, and in an alloy it also counts how the atoms share the space.", "Our own script averages the atoms' charges, and gives any maximum of the density on a bond between two like atoms of a non-metal or metalloid to those atoms.", "The values leave out spin–orbit coupling.", "The remaining notes are on the crystal's structure and ground state.", "In our tests on compounds of Rh, Ir, Pd, Pt or Au with oxygen or a halogen, the gap in r²SCAN+rVV10 was typically 30 to 50% narrower than HSE06's, which may itself be too wide."], "values": {"mean_charges_e": {"Rb": 0.89, "Au": 0.83, "H": 0.41, "Cl": -0.5}, "charges_of_unlike_sites_e": {"Cl1": -0.6, "Cl2": -0.45}, "mean_basin_volumes_Å3": {"Rb": 29.0, "Au": 18.3, "H": 2.4, "Cl": 30.0}}, "structure": {"cell": {"a": 7.421, "c": 9.385}, "sites": [["Rb", "4d", 0, 0.5, 0.25], ["Au", "2a", 0, 0, 0], ["H", "2b", 0, 0, 0.5], ["Cl", "4e", 0, 0, 0.3334], ["Cl", "8h", 0.2192, 0.2192, 0]], "relaxed_in": "r²SCAN+rVV10", "starting_structure": "a calculated one from the Alexandria database"}, "ground_state": {"method": "r²SCAN+rVV10", "program": "our DFT code", "energy_above_hull_meV_per_atom": 6, "magnetic_order": "none"}, "run_times": {"this_property": ["Our DFT code, r²SCAN+rVV10 single point with Bader charges (10 atoms, 144 k-points): 18 s on 4 vCPUs (Intel Xeon)."]}}